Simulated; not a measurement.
{"formula": "ScRhSi2", "space_group": "Pnma", "property": "electron–phonon coupling and superconductivity", "method": {"name": "Harmonic phonons and their coupling to the electrons by linear response in r²SCAN, without spin–orbit coupling, and then the isotropic Eliashberg equations, with an assumed μ* of 0.13, the conventional value (arXiv:cond-mat/9604124), which we take at the phonons' root mean square energy", "program": "dft", "known_error": "In our tests on 39 superconductors it gave 0.3 to 5.5 times the measured transition temperature, and typically 1.3 times, on 20 its λ was typically 1.5 times the value inferred from experiment, and a few metals that hardly superconduct, or don't, got transitions of up to 12 K."}, "notes": ["The mesh of phonons stands for a supercell 11 Å wide. The electrons' smearing of 0.4 eV, with which the phonons were calculated, can hide a weak charge-density wave. For the sums over the Fermi surface, the phonons and their coupling were interpolated onto a much denser mesh.", "A transition temperature of zero means that none was found down to 0.1 K."], "caution": "Some of these results are doubtful; see the notes after them.", "values": {"electron_phonon_coupling_lambda": 0.22, "lambda_by_the_element_that_moves": {"Sc": 0.06, "Rh": 0.06, "Si": 0.1}, "three_lowest_branches_share_of_lambda_percent": 10, "most_strongly_coupled_share_of_the_zone_that_gives_half_of_lambda_percent": 22, "superconducting_temperature_K": 0.0, "superconducting_temperature_at_other_mu_star_K": {"0.10": 0, "0.16": 0}, "superconducting_temperature_anisotropic_K": 0.0, "sommerfeld_coefficient_with_phonon_enhancement_mJ_per_K2_per_mol_of_formula_units": 1.9, "states_of_both_spins_at_fermi_level_per_eV_per_atom": 0.16, "plasma_energy_eV": 2.5, "root_mean_square_fermi_speed_1e6_m_per_s": 0.48, "coupling_weighted_logarithmic_mean_phonon_energy_meV": 25, "coupling_weighted_root_mean_square_phonon_energy_meV": 29, "lambda_times_mean_square_phonon_energy_meV2": 190, "phonon_energy_below_which_half_of_lambda_lies_meV": 26, "highest_phonon_energy_meV": 54}, "structure": {"cell": {"a": 6.308, "b": 4.025, "c": 9.52}, "sites": [["Sc", "4c", 0.239, 0.25, 0.3179], ["Rh", "4c", 0.0838, 0.25, 0.5991], ["Si", "4c", 0.2324, 0.25, 0.0284], ["Si", "4c", 0.4556, 0.25, 0.6579]], "relaxed_in": "r²SCAN", "starting_structure": "a measured one from the Crystallography Open Database"}, "ground_state": {"method": "r²SCAN", "program": "dft", "energy_above_hull_meV_per_atom": 0, "magnetic_order": "none"}, "notes_on_the_results": {"notes": ["With an eighth of the points on the mesh for the Fermi surface, λ comes out within 1%. The full mesh's density of states is within 3% of the converged one. The phonons' own mesh wasn't refined. At q = (0, 0, 0.5), q = (0, 0.5, 0), q = (0, 0.5, 0.5), q = (0.5, 0, 0), q = (0.5, 0.5, 0) and q = (0.5, 0.5, 0.5) in the reciprocal axes of the cell that is given, where a distortion would double the primitive cell, the phonons are merely interpolated, so an instability there could be missed."]}, "run_times": {"this_property": ["r²SCAN single point (16 atoms, 36 k-points): 7 s on 4 vCPUs (AMD EPYC).", "r²SCAN single point (16 atoms, 360 k-points): 9 s on 16 vCPUs (AMD EPYC).", "r²SCAN relaxation (16 atoms, 168 k-points, 2 steps): 10 s on 16 vCPUs (AMD EPYC).", "r²SCAN DFPT electron–phonon coupling with its ground state, Boltzmann resistivity and Eliashberg equations (16 atoms, 162 k-points, 6-point q-mesh, 3,072-point fine k- and q-mesh): 35 min on 60 vCPUs (Intel Xeon).", "Together these used 35 vCPU-hours."]}}